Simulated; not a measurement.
{"formula": "Sc3MoB7", "space_group": "Cmcm", "property": "relaxed structure and formation energy", "method": {"name": "r²SCAN", "program": "dft", "known_error": "On alloys and other crystals with few anions or none in our tests, it missed measured formation enthalpies by 0.05 eV per atom and volumes by 1.5% on average. Its competing phases and elements may have used any of our builds. Put on one zero, their energies agreed within 0.13 meV per atom in nine of ten, but about one magnetic run in fifty ended in another state."}, "notes": ["A learned potential took the relaxation's first steps, and DFT finished it. No distortion of lower symmetry was looked for, except any that an order of spins or orbitals brings, so the crystal may be unstable against one.", "The hull is built from a list of measured and predicted phases of these elements, in the same method. Most of those were relaxed by a learned potential and then loosely by DFT, which in a few left the potential's cell as it was.", "In our tests the cohesive energies of 22 transition metals missed by 0.4 eV per atom on average, and a compound carries its elements' errors in proportion.", "A label such as Sc1 counts that element's sites, in the structure's order.", "The formation energy is relative to hcp Sc (ferromagnetic in r²SCAN, unlike the real metal; the moments lower that metal by about 40 meV per Sc atom), bcc Mo and α-rhombohedral B.", "Our list of phases has no other structure of this formula, so none was compared."], "caution": "Some of these results are doubtful; see the notes after them.", "values": {"formation_energy_eV_per_atom": -0.784, "energy_above_hull_meV_per_atom": 70, "cohesive_energy_eV_per_atom": 6.33, "band_gap_eV": 0.0, "states_at_fermi_level_per_eV_per_atom": 0.14, "unenhanced_sommerfeld_coefficient_mJ_per_K2_per_mol_of_atoms": 0.33, "density_g_per_cm3": 4.45, "volume_Å3_per_atom": 10.41, "magnetic_order": "none", "dimensions_of_bonding": 3, "is_polar": false, "nearest_neighbours_Å": {"B–B": 1.72, "Mo–B": 2.27, "Sc–B": 2.49}, "neighbours": {"Sc1": "11 B (10 at 2.52 to 2.62 and 1 at 3.00 Å), 1 Mo at 2.94 Å and 8 Sc (4 at 3.29, 2 at 3.31 and 2 at 3.50 Å)", "Sc2": "11 B at 2.49 to 2.60 Å, 2 Mo at 2.94 and 2.98 Å and 7 Sc at 3.29 to 3.54 Å", "Mo": "10 B (4 at 2.27, 4 at 2.30 and 2 at 2.31 Å), 5 Sc (3 at 2.94 and 2 at 2.98 Å) and 2 Mo at 3.31 Å", "B1": "2 B at 1.82 Å (107° apart), 2 Mo at 2.31 Å and 5 Sc (4 at 2.55 and 1 at 3.00 Å)", "B2": "3 B (1 at 1.74 and 2 at 1.88 Å) and 6 Sc (1 at 2.49, 4 at 2.60 and 1 at 2.62 Å)", "B3": "3 B (1 at 1.74 and 2 at 1.89 Å), 2 Mo at 2.30 Å and 4 Sc (2 at 2.52 and 2 at 2.53 Å)", "B4": "3 B (1 at 1.72, 1 at 1.82 and 1 at 1.89 Å), 2 Mo at 2.27 Å and 4 Sc (2 at 2.51 and 2 at 2.54 Å)"}, "lowest_mixture_of_other_formulas": [{"formula": "ScB2", "space_group": "P6/mmm", "share_of_atoms": 0.545, "formation_energy_eV_per_atom": -0.903, "structure_is_from": "the Materials Project"}, {"formula": "Sc2MoB6", "space_group": "R-3m", "share_of_atoms": 0.409, "formation_energy_eV_per_atom": -0.885, "structure_is_from": "our own calculations"}, {"formula": "Mo", "share_of_atoms": 0.045}], "energy_above_that_mixture_meV_per_atom": 70}, "structure": {"cell": {"a": 3.309, "b": 15.108, "c": 9.159}, "sites": [["Sc", "4c", 0, 0.2453, 0.25], ["Sc", "8f", 0, 0.1075, 0.5566], ["Mo", "4c", 0, 0.051, 0.25], ["B", "4c", 0, 0.444, 0.25], ["B", "8f", 0, 0.2714, 0.5329], ["B", "8f", 0, 0.3639, 0.6469], ["B", "8f", 0, 0.484, 0.5901]], "relaxed_in": "r²SCAN", "before_relaxation": {"source": "a calculated one from the Alexandria database", "space_group": "Cmcm", "cell": {"a": 3.314, "b": 15.134, "c": 9.179}, "sites": [["Sc", "4c", 0, 0.2454, 0.25], ["Sc", "8f", 0, 0.1077, 0.5565], ["Mo", "4c", 0, 0.051, 0.25], ["B", "4c", 0, 0.4441, 0.25], ["B", "8f", 0, 0.2714, 0.5322], ["B", "8f", 0, 0.3636, 0.6468], ["B", "8f", 0, 0.4838, 0.5898]]}}, "notes_on_the_results": {"notes": ["The states at the Fermi level are averaged over about 0.1 eV. Its bands overlap so little that this average may be what gives it most of them, so they and the Sommerfeld coefficient are only rough.", "No lower state came from starting with parallel spins.", "It has no gap, as the valence and conduction bands overlap, by at least 0.20 eV.", "Its bands, in r²SCAN, touch or overlap only slightly, and that functional can close a real gap."]}, "run_times": {"relaxation_and_ground_state": ["The learned potential PET-MAD, first guess at the structure, which DFT may not use (22 atoms): 17 s on 4 vCPUs (AMD EPYC).", "r²SCAN single point, 2 runs (22 atoms): 11 s (192 k-points, light settings) and 14 s (40 k-points, spin-polarised) on 4 vCPUs (AMD EPYC).", "r²SCAN single point, 3 runs (22 atoms): from 11 s to 15 s (both of those: 192 k-points, spin-polarised, light settings) on 16 vCPUs (AMD EPYC), summing to 40 s.", "r²SCAN relaxation (22 atoms, 192 k-points, 6 steps): 13 s on 16 vCPUs (AMD EPYC).", "r²SCAN single point with band energies, 4 runs (22 atoms, 240 k-points): from 12 s (bands at 70 k-points) to 25 s (bands at 600 k-points) on 16 vCPUs (AMD EPYC), summing to 68 s.", "Together these used 35 vCPU-minutes."]}}